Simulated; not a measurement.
{"material": "AgTa₀.₂₅Nb₀.₇₅O₃/Ba₀.₅Ca₀.₅Sn₀.₂₅Ge₀.₇₅O₃ on AgTa₀.₂₅Nb₀.₇₅O₃(001)", "family": "junctions of perovskite oxides", "design": {"substrate": "AgTa0.25Nb0.75O3", "face": "001", "first": "AgTa0.25Nb0.75O3", "second": "Ba0.5Ca0.5Sn0.25Ge0.75O3"}, "junction": "AgTa₀.₂₅Nb₀.₇₅O₃/Ba₀.₅Ca₀.₅Sn₀.₂₅Ge₀.₇₅O₃ on AgTa₀.₂₅Nb₀.₇₅O₃(001)", "structure": "perovskite", "substrate": "AgTa₀.₂₅Nb₀.₇₅O₃", "face": "(001)", "method": {"program": "dft", "version": "0.2.0 for most permittivities and relaxations of superlattices", "settings": "PAW at 520 eV. Each layer is relaxed in r²SCAN as a strained bulk crystal. Its band edges are those of a dielectric-dependent hybrid, which is PBE0 with its share of exact exchange set once to the inverse of the layer's electronic permittivity in r²SCAN. r²SCAN adds the shifts from a finer k-mesh and from spin–orbit coupling. The potentials at the atoms of an r²SCAN superlattice line up the two layers, whose middles are held while the interfaces relax, and the barriers are the mean of its two interfaces'."}, "check_against_measurements": {"summary": "The barrier for holes was compared with five measured junctions (Schafranek et al., 2011; Treske et al., 2015; Baniecki et al., 2017; Kim et al., 2019; Hoffmann et al., 2026), which are too few for a verdict. Two of the five are photoemission values that their authors think 0.3 and 0.4 eV too small, and two more junctions were left out since laboratories disagree. Its mean error was 0.58 eV in a value, more than the measured values' mean size of 0.34 eV, and 0.43 eV in a change between two junctions, which beats predicting no change (0.73 eV) only through one of the five. Two barriers calculated as 1.1 eV were measured as 0.16 and 0.30 eV, and one calculated as −0.54 eV as 0.15 eV. HSE06, which hadn't been chosen beforehand, did better on the same five, with 0.37 eV in a value and 0.16 eV in a change. The barrier for electrons did worse than predicting no change, with a mean error of 1.2 eV on six junctions, whose values were derived from valence offsets and gaps, or from tunnelling fits that their authors call underestimates (Kim et al., 2017 and 2019; Cho et al., 2021). Alloys and the gaps are unchecked.", "properties": {"barrier for holes": {"bar": "missed, with too few cases, an error in a change of 0.43 eV, against a bar of 0.35 and 0.73 for predicting no change, and an error in a value of 0.58 eV, against a bar of 0.17", "least_change_taken_as_resolved": "0.75 eV"}}, "failed": {"barrier for electrons": "an error in a change of 0.83 eV, against a bar of 0.13 and 0.27 for predicting no change"}}, "warnings": "An alloy is one small ordered cell, the interfaces are undoped, and the atoms don't vibrate. Whether a layer could be grown, or would relax its strain, separate or take another structure, is untested. Each bulk layer keeps a centre of inversion, so a ferroelectric is calculated unpolarised. The superlattice's free planes can polarise. In five junctions with a titanate, barring their moves in the plane changed the r²SCAN line-up by up to 0.05 eV. Relaxed in the DFT code's r²SCAN, eleven alloys' lattice constants lay from 0.1% below to 0.8% above the interpolated ones, so an alloy's strains can be out by that much. Two B cations in equal amounts are in rock-salt order, whose gap may be far from a random alloy's. The layers share an AO plane at one interface and a BO₂ plane at the other, and the barriers are the mean of the two. Those planes leave no charge even where the cations' valences differ, so any electron gas is left out.", "definitions": "The barrier for electrons is the second layer's conduction edge less the first's, and that for holes is the first's valence edge less the second's. Of the four methods, the last is the result, and the only one that the check against measurements speaks of. The substrate only sets the lattice in the plane. Strain is positive under tension, against a lattice that in an alloy is interpolated linearly between calculated ones.", "barriers_from_the_first_layer_into_the_second_eV": {"r²SCAN": {"electrons": -0.455, "holes": 0.236}, "HSE06": {"electrons": -0.553, "holes": 0.26}, "dielectric-dependent hybrid": {"electrons": -0.428, "holes": 0.713}, "that hybrid with spin–orbit coupling": {"electrons": -0.422, "holes": 0.794}}, "calculated_alignment": "staggered (type II)", "layers": [{"material": "AgTa₀.₂₅Nb₀.₇₅O₃", "is_an_ordered_model_of_an_alloy": true, "strains_along_the_cell_vectors_in_the_plane_percent": [0.0, 0.0], "principal_strains_in_the_plane_percent": [-0.0, -0.0], "strain_along_the_growth_percent": 0.06, "mean_bonds_A": {"Ta–O": 1.99, "Nb–O": 1.993}, "mean_B_O_B_angles_degrees": {"in the plane": 160.5, "across the plane": 161.5}, "electronic_permittivity_r2scan": 6.78, "share_of_exact_exchange": 0.148, "orbitals_of_the_edges_r2scan": {"valence": {"O 2p": 0.438, "Ag 4d": 0.557}, "conduction": {"Ta 5d": 0.03, "Nb 4d": 0.955, "Ag 4d": 0.011}}, "gap_eV": {"r²SCAN": 1.671, "HSE06": 2.686, "dielectric-dependent hybrid": 2.549, "that hybrid with spin–orbit coupling": 2.465}, "structure_before_relaxing_A": {"symbols": ["O", "O", "O", "O", "O", "O", "O", "O", "O", "O", "O", "O", "Ta", "Nb", "Nb", "Nb", "Ag", "Ag", "Ag", "Ag"], "cell": [[5.555, 0.0, 0.0], [0.0, 5.555, 0.0], [0.0, 0.0, 7.856]], "positions": [[1.249875, 1.527625, -0.196399], [4.027375, 1.249875, 0.196399], [1.527625, 4.305125, -0.196399], [4.305125, 4.027375, 0.196399], [0.277752, 0.0, 1.964], [2.499748, 2.7775, 1.964], [1.527625, 1.249875, 4.124399], [4.305125, 1.527625, 3.731601], [1.249875, 4.027375, 4.124399], [4.027375, 4.305125, 3.731601], [-0.277752, 0.0, 5.892], [3.055252, 2.7775, 5.892], [0.0, 0.0, 0.0], [2.7775, 2.7775, 0.0], [0.0, 0.0, 3.928], [2.7775, 2.7775, 3.928], [2.7775, 0.0, 1.964], [0.0, 2.7775, 1.964], [2.7775, 0.0, 5.892], [0.0, 2.7775, 5.892]]}, "structure_after_relaxing_A": {"symbols": ["O", "O", "O", "O", "O", "O", "O", "O", "O", "O", "O", "O", "Ta", "Nb", "Nb", "Nb", "Ag", "Ag", "Ag", "Ag"], "cell": [[5.555, 0.0, 0.0], [0.0, 5.555, 0.0], [-5e-06, 0.15061, 7.860706]], "positions": [[1.213693, 1.710335, 7.633322], [3.993797, 1.215977, 0.226633], [1.561198, 4.489632, 7.634073], [4.341302, 3.995275, 0.227385], [0.320089, 0.035947, 1.963858], [2.45669, 2.813454, 1.965225], [1.570655, 1.284262, 4.156753], [4.348366, 1.64356, 3.703544], [1.206629, 4.062049, 4.157162], [3.98434, 4.421348, 3.703953], [5.234906, 0.114663, 5.896848], [3.098305, 2.892155, 5.895482], [0.0, -0.0, -0.0], [2.7775, 2.7775, 0.0], [-3e-06, 0.075305, 3.930353], [2.777497, 2.852805, 3.930353], [2.769958, 0.038659, 1.967433], [0.010271, 2.816624, 1.968174], [2.785037, 0.111951, 5.893273], [-0.010276, 2.888985, 5.892532]]}}, {"material": "Ba₀.₅Ca₀.₅Sn₀.₂₅Ge₀.₇₅O₃", "is_an_ordered_model_of_an_alloy": true, "strains_along_the_cell_vectors_in_the_plane_percent": [1.29, 1.29], "principal_strains_in_the_plane_percent": [1.29, 1.29], "strain_along_the_growth_percent": -0.74, "mean_bonds_A": {"Sn–O": 2.049, "Ge–O": 1.932}, "mean_B_O_B_angles_degrees": {"in the plane": 170.4, "across the plane": 166.2}, "electronic_permittivity_r2scan": 4.5, "share_of_exact_exchange": 0.222, "orbitals_of_the_edges_r2scan": {"valence": {"O 2p": 0.998}, "conduction": {"O 2s": 0.196, "O 2p": 0.246, "Sn 5s": 0.155, "Ge 4s": 0.383, "Ba 6s": 0.009, "Ca 4s": 0.007}}, "gap_eV": {"r²SCAN": 1.452, "HSE06": 2.393, "dielectric-dependent hybrid": 2.834, "that hybrid with spin–orbit coupling": 2.837}, "structure_before_relaxing_A": {"symbols": ["O", "O", "O", "O", "O", "O", "O", "O", "O", "O", "O", "O", "Sn", "Ge", "Ge", "Ge", "Ba", "Ca", "Ba", "Ca"], "cell": [[5.555, 0.0, 0.0], [0.0, 5.555, 0.0], [0.0, 0.0, 7.695376]], "positions": [[1.249875, 1.527625, -0.192398], [4.027375, 1.249875, 0.192398], [1.527625, 4.305125, -0.192398], [4.305125, 4.027375, 0.192398], [0.27773, 0.0, 1.923844], [2.49977, 2.7775, 1.923844], [1.249875, 1.527625, 4.040086], [4.027375, 1.249875, 3.65529], [1.527625, 4.305125, 4.040086], [4.305125, 4.027375, 3.65529], [-0.27773, 0.0, 5.771532], [3.05523, 2.7775, 5.771532], [0.0, 0.0, 0.0], [2.7775, 2.7775, 0.0], [0.0, 0.0, 3.847688], [2.7775, 2.7775, 3.847688], [2.7775, 0.0, 1.923844], [0.0, 2.7775, 1.923844], [2.7775, 0.0, 5.771532], [0.0, 2.7775, 5.771532]]}, "structure_after_relaxing_A": {"symbols": ["O", "O", "O", "O", "O", "O", "O", "O", "O", "O", "O", "O", "Sn", "Ge", "Ge", "Ge", "Ba", "Ca", "Ba", "Ca"], "cell": [[5.555, 0.0, 0.0], [0.0, 5.555, 0.0], [-0.021528, 0.016357, 7.697335]], "positions": [[1.28345, 1.59899, 7.494381], [4.045859, 1.388087, 0.014955], [1.487614, 4.18327, 7.68238], [4.250022, 3.972367, 0.202954], [0.091045, 0.208584, 2.021826], [2.55344, 2.686692, 1.966591], [1.307939, 1.469183, 4.034272], [4.20951, 1.453199, 3.847152], [1.323963, 4.118157, 3.850184], [4.225533, 4.102174, 3.663064], [5.442427, -0.192227, 5.67551], [2.980032, 2.884665, 5.730745], [0.0, -0.0, -0.0], [2.7775, 2.7775, -0.0], [-0.010764, 0.008178, 3.848668], [2.766736, 2.785678, 3.848668], [2.782701, -0.008546, 1.96954], [0.050768, 2.734077, 2.049369], [2.750771, 0.024903, 5.727795], [-0.072296, 2.837279, 5.647966]]}}], "superlattice": {"thicknesses_A": {"AgTa₀.₂₅Nb₀.₇₅O₃": 21.6, "Ba₀.₅Ca₀.₅Sn₀.₂₅Ge₀.₇₅O₃": 25.0}, "atoms_held": [1, 3, 6, 8, 11, 14, 17, 20, 23, 26, 29, 31, 34, 36, 39, 42, 45, 48, 51, 53, 56, 59, 63, 66, 70, 73, 76, 79, 82, 85, 89, 92, 95, 98, 102, 105, 108, 111, 115, 118], "structure_before_relaxing_A": {"symbols": ["O", "O", "O", "O", "O", "O", "O", "O", "O", "O", "O", "O", "O", "O", "O", "O", "O", "O", "O", "O", "O", "O", "O", "O", "O", "O", "O", "O", "O", "O", "O", "O", "O", "Ta", "Ta", "Ta", "Nb", "Nb", "Nb", "Nb", "Nb", "Nb", "Nb", "Nb", "Ag", "Ag", "Ag", "Ag", "Ag", "Ag", "Ag", "Ag", "Ag", "Ag", "Ag", "O", "O", "O", "O", "O", "O", "O", "O", "O", "O", "O", "O", "O", "O", "O", "O", "O", "O", "O", "O", "O", "O", "O", "O", "O", "O", "O", "O", "O", "O", "O", "O", "O", "O", "O", "O", "O", "O", "O", "Sn", "Sn", "Sn", "Ge", "Ge", "Ge", "Ge", "Ge", "Ge", "Ge", "Ge", "Ge", "Ge", "Ba", "Ba", "Ba", "Ca", "Ca", "Ca", "Ba", "Ba", "Ba", "Ba", "Ca", "Ca", "Ca"], "cell": [[5.555, 0.0, 0.0], [0.0, 5.555, 0.0], [-0.06998, 0.467338, 46.63328]], "positions": [[1.143718, 2.027063, 46.405896], [1.213693, 1.710335, 7.633322], [1.213688, 1.860945, 15.494028], [3.993792, 1.366587, 8.087339], [3.993787, 1.517197, 15.948045], [1.491223, 4.80636, 46.406647], [1.561198, 4.489632, 7.634073], [1.561193, 4.640242, 15.494779], [4.341297, 4.145885, 8.088091], [4.341292, 4.296495, 15.948797], [0.320089, 0.035947, 1.963858], [0.320084, 0.186557, 9.824564], [0.320079, 0.337167, 17.68527], [2.45669, 2.813454, 1.965225], [2.456685, 2.964064, 9.825931], [2.45668, 3.114674, 17.686637], [1.570655, 1.284262, 4.156753], [1.57065, 1.434872, 12.017459], [1.570645, 1.585482, 19.878165], [4.348366, 1.64356, 3.703544], [4.348361, 1.79417, 11.56425], [4.348356, 1.94478, 19.424956], [1.206629, 4.062049, 4.157162], [1.206624, 4.212659, 12.017868], [1.206619, 4.363269, 19.878574], [3.98434, 4.421348, 3.703953], [3.984335, 4.571958, 11.564659], [3.98433, 4.722568, 19.425365], [5.234906, 0.114663, 5.896848], [5.234901, 0.265273, 13.757554], [3.098305, 2.892155, 5.895482], [3.0983, 3.042765, 13.756188], [3.098295, 3.193375, 21.616894], [0.0, 0.0, -0.0], [-5e-06, 0.15061, 7.860706], [-1e-05, 0.30122, 15.721412], [2.777495, 2.92811, 7.860706], [2.77749, 3.07872, 15.721412], [-3e-06, 0.075305, 3.930353], [-8e-06, 0.225915, 11.791059], [-1.3e-05, 0.376525, 19.651765], [2.777497, 2.852805, 3.930353], [2.777492, 3.003415, 11.791059], [2.777487, 3.154025, 19.651765], [2.769958, 0.038659, 1.967433], [2.769953, 0.189269, 9.828139], [2.769948, 0.339879, 17.688845], [0.010271, 2.816624, 1.968174], [0.010266, 2.967234, 9.82888], [0.010261, 3.117844, 17.689586], [2.785037, 0.111951, 5.893273], [2.785032, 0.262561, 13.753979], [5.544724, 2.888985, 5.892532], [-0.010281, 3.039595, 13.753238], [-0.010286, 3.190205, 21.613944], [1.299582, 2.0009, 23.338321], [1.278054, 2.017257, 31.035656], [1.256526, 2.033614, 38.732991], [4.040463, 1.806354, 23.55623], [4.018935, 1.822711, 31.253565], [3.997407, 1.839068, 38.9509], [4.045859, 1.388087, 0.014955], [1.503746, 4.58518, 23.52632], [1.482218, 4.601537, 31.223655], [1.46069, 4.617894, 38.92099], [4.244626, 4.390634, 23.744229], [4.223098, 4.406991, 31.441564], [4.20157, 4.423348, 39.138899], [4.250022, 3.972367, 0.202954], [0.085649, 0.626851, 25.563101], [0.064121, 0.643208, 33.260436], [0.042593, 0.659565, 40.957771], [2.548044, 3.104959, 25.507866], [2.526516, 3.121316, 33.205201], [2.504988, 3.137673, 40.902536], [1.302543, 1.88745, 27.575547], [1.281015, 1.903807, 35.272882], [1.259487, 1.920164, 42.970217], [4.204114, 1.871466, 27.388427], [4.182586, 1.887823, 35.085762], [4.161058, 1.90418, 42.783097], [1.318567, 4.536424, 27.391459], [1.297039, 4.552781, 35.088794], [1.275511, 4.569138, 42.786129], [4.220137, 4.520441, 27.204339], [4.198609, 4.536798, 34.901674], [4.177081, 4.553155, 42.599009], [5.458559, 5.764683, 21.51945], [5.437031, 5.78104, 29.216785], [5.415503, 5.797397, 36.91412], [5.393975, 5.813754, 44.611455], [2.974636, 3.302932, 29.27202], [2.953108, 3.319289, 36.969355], [2.93158, 3.335646, 44.66669], [-0.005396, 0.418267, 23.541275], [-0.026924, 0.434624, 31.23861], [-0.048452, 0.450981, 38.935945], [2.772104, 3.195767, 23.541275], [2.750576, 3.212124, 31.23861], [2.729048, 3.228481, 38.935945], [2.7775, 2.7775, -0.0], [-0.01616, 0.426445, 27.389943], [-0.037688, 0.442802, 35.087278], [-0.059216, 0.459159, 42.784613], [2.76134, 3.203945, 27.389943], [2.739812, 3.220302, 35.087278], [2.718284, 3.236659, 42.784613], [2.777305, 0.409721, 25.510815], [2.755777, 0.426078, 33.20815], [2.734249, 0.442435, 40.905485], [0.045372, 3.152344, 25.590644], [0.023844, 3.168701, 33.287979], [0.002316, 3.185058, 40.985314], [2.766903, 0.426813, 21.571735], [2.745375, 0.44317, 29.26907], [2.723847, 0.459527, 36.966405], [2.702319, 0.475884, 44.66374], [5.477308, 3.255546, 29.189241], [5.45578, 3.271903, 36.886576], [5.434252, 3.28826, 44.583911]]}, "structure_after_relaxing_A": {"symbols": ["O", "O", "O", "O", "O", "O", "O", "O", "O", "O", "O", "O", "O", "O", "O", "O", "O", "O", "O", "O", "O", "O", "O", "O", "O", "O", "O", "O", "O", "O", "O", "O", "O", "Ta", "Ta", "Ta", "Nb", "Nb", "Nb", "Nb", "Nb", "Nb", "Nb", "Nb", "Ag", "Ag", "Ag", "Ag", "Ag", "Ag", "Ag", "Ag", "Ag", "Ag", "Ag", "O", "O", "O", "O", "O", "O", "O", "O", "O", "O", "O", "O", "O", "O", "O", "O", "O", "O", "O", "O", "O", "O", "O", "O", "O", "O", "O", "O", "O", "O", "O", "O", "O", "O", "O", "O", "O", "O", "O", "Sn", "Sn", "Sn", "Ge", "Ge", "Ge", "Ge", "Ge", "Ge", "Ge", "Ge", "Ge", "Ge", "Ba", "Ba", "Ba", "Ca", "Ca", "Ca", "Ba", "Ba", "Ba", "Ba", "Ca", "Ca", "Ca"], "cell": [[5.555, 0.0, 0.0], [0.0, 5.555, 0.0], [-0.06998, 0.467338, 46.63328]], "positions": [[1.264101, 1.935358, 46.424703], [1.213693, 1.710335, 7.633322], [1.195865, 1.908056, 15.525196], [3.993792, 1.366587, 8.087339], [3.97686, 1.473831, 15.941199], [1.290579, 4.582327, 46.482079], [1.561198, 4.489632, 7.634073], [1.603444, 4.667586, 15.471137], [4.341297, 4.145885, 8.088091], [4.399673, 4.271177, 15.902693], [0.260387, 0.035891, 1.981528], [0.320084, 0.186557, 9.824564], [0.287587, 0.295561, 17.65094], [2.534437, 2.740881, 1.897934], [2.456685, 2.964064, 9.825931], [2.525538, 3.20679, 17.660994], [1.607236, 1.228117, 4.130026], [1.57065, 1.434872, 12.017459], [1.61688, 1.582576, 19.673178], [4.404168, 1.677797, 3.718816], [4.348361, 1.79417, 11.56425], [4.370904, 1.976099, 19.475142], [1.158931, 3.993834, 4.097995], [1.206624, 4.212659, 12.017868], [1.227807, 4.385552, 19.840456], [3.930779, 4.471527, 3.69697], [3.984335, 4.571958, 11.564659], [3.980088, 4.767161, 19.476811], [5.229288, 0.102912, 5.900151], [5.234901, 0.265273, 13.757554], [3.066302, 2.887454, 5.879259], [3.0983, 3.042765, 13.756188], [2.967543, 3.171962, 21.619497], [-0.004388, 0.004816, 0.093713], [-5e-06, 0.15061, 7.860706], [0.128393, 0.306556, 15.663384], [2.777495, 2.92811, 7.860706], [2.914949, 3.053022, 15.747258], [0.159431, 0.035879, 3.999842], [-8e-06, 0.225915, 11.791059], [-0.082755, 0.416636, 19.559903], [2.944935, 2.869798, 3.827363], [2.777492, 3.003415, 11.791059], [2.674511, 3.16723, 19.677368], [2.821485, 0.098806, 1.898705], [2.769953, 0.189269, 9.828139], [2.776103, 0.29655, 17.632074], [0.036708, 2.798365, 1.859503], [0.010266, 2.967234, 9.82888], [0.040208, 3.136212, 17.68646], [2.80485, 0.125373, 5.903891], [2.785032, 0.262561, 13.753979], [5.549358, 2.856134, 5.883712], [-0.010281, 3.039595, 13.753238], [-0.028532, 3.188036, 21.823492], [1.37871, 1.91519, 23.498775], [1.278054, 2.017257, 31.035656], [1.243463, 2.043207, 38.753777], [4.065775, 1.817989, 23.714095], [4.018935, 1.822711, 31.253565], [3.980258, 1.828475, 38.98191], [4.108053, 1.405306, 0.075112], [1.47682, 4.541747, 23.567852], [1.482218, 4.601537, 31.223655], [1.471221, 4.63133, 38.919999], [4.172655, 4.436424, 23.796459], [4.223098, 4.406991, 31.441564], [4.206778, 4.413408, 39.151351], [4.12547, 4.138807, 0.121041], [0.083942, 0.562755, 25.608219], [0.064121, 0.643208, 33.260436], [0.04443, 0.619267, 40.985359], [2.534429, 3.125012, 25.569759], [2.526516, 3.121316, 33.205201], [2.485267, 3.170006, 40.930115], [1.295394, 1.876228, 27.602354], [1.281015, 1.903807, 35.272882], [1.259478, 1.929981, 42.977592], [4.199833, 1.861935, 27.406559], [4.182586, 1.887823, 35.085762], [4.155214, 1.919528, 42.765979], [1.311793, 4.517361, 27.458852], [1.297039, 4.552781, 35.088794], [1.263163, 4.573977, 42.878077], [4.214905, 4.5023, 27.253483], [4.198609, 4.536798, 34.901674], [4.170699, 4.564008, 42.669339], [5.450835, 5.98305, 21.543047], [5.424527, 5.783244, 29.236752], [5.415503, 5.797397, 36.91412], [5.378582, 5.957228, 44.668373], [2.978613, 3.290579, 29.300127], [2.953108, 3.319289, 36.969355], [2.948343, 3.284378, 44.712635], [-0.014628, 0.400976, 23.58388], [-0.026924, 0.434624, 31.23861], [-0.051608, 0.449383, 38.948358], [2.776638, 3.169001, 23.650703], [2.750576, 3.212124, 31.23861], [2.724187, 3.232172, 38.945796], [2.739784, 2.788216, 0.02685], [-0.024768, 0.406635, 27.421454], [-0.037688, 0.442802, 35.087278], [-0.064314, 0.465143, 42.8256], [2.754167, 3.198899, 27.433711], [2.739812, 3.220302, 35.087278], [2.71407, 3.229182, 42.814814], [2.758347, 0.402245, 25.575918], [2.755777, 0.426078, 33.20815], [2.729474, 0.440577, 40.932586], [0.030998, 3.124681, 25.630548], [0.023844, 3.168701, 33.287979], [-0.006775, 3.186074, 41.012111], [2.755432, 0.38192, 21.7064], [2.743185, 0.437837, 29.288355], [2.723847, 0.459527, 36.966405], [2.708051, 0.468084, 44.701726], [5.473235, 3.246866, 29.20999], [5.45578, 3.271903, 36.886576], [5.442544, 3.268728, 44.606696]]}}, "run_times": ["r²SCAN relaxation of a strained layer in the DFT code, 4 runs (20 atoms): 52 to 73 s each on 16 vCPUs (Intel Xeon).", "r²SCAN bands and permittivity of a strained layer in the DFT code, 2 runs (20 atoms): 76 to 183 s each on 16 vCPUs (AMD EPYC, Intel Xeon).", "r²SCAN, HSE06, dielectric-dependent hybrid and spin–orbit levels of a strained layer in the DFT code, 2 runs (20 atoms): 152 to 171 s each on 16 vCPUs (AMD EPYC, Intel Xeon).", "r²SCAN relaxation of the superlattice (120 atoms): 707 s on 16 vCPUs (Intel Xeon)."]}